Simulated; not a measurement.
{"material": "A free film of hexagonal (P-3m1) La2O3 with (0001) faces, 6 layers of cations thick, in a 2×2 cell, at its crystal's own lattice, bare, doped with 1 × (1 Y for La) in the cell", "series": ["A free film of hexagonal (P-3m1) La2O3 with (0001) faces, 6 layers of cations thick, in a 2×2 cell, at its crystal's own lattice, bare, doped with 1 × (a dopant's neutral group) in the cell. What changes is the dopant."], "method": "Plane-wave PAW DFT in VASP 6.6.1, with static nuclei and a 600 eV cutoff, on a neutral periodic film of La23YO36 with 14 Å of vacuum and a dipole correction. It was cut from the crystal's r²SCAN+rVV10 structure (indexed on a cell of 3.927, 3.927 and 6.079 Å at 90.0°, 90.0° and 120.0°), with a face of 7.855 × 7.855 Å at 60.0°. Energies are on a 1×2 k-mesh that is shifted off Γ. Levels are on a 2×2 one with Γ, which can miss a band's edge, and so are HSE06's energies, as differences from r²SCAN+rVV10's. One-shot HSE06 is HSE06's energy and levels on r²SCAN+rVV10's orbitals, without self-consistency. There is no vibrational energy, substrate or electrode. The cell has 24 cation sites, 4 in each layer, so the dopants aren't dilute. At each depth the learned potential PET-MAD, with an electrostatic term of ours, searched their sites and surroundings, from the undoped film's r²SCAN+rVV10 structure. The dopants stay in the named layers of cations, or for an anion beside them, and anything that only balances their charge may lie about a layer further. The middle is only 2 layers under a face's, so it isn't the bulk. It is both central layers, which dopants may share, so the sign of the vacuum's step there can depend on which the search took. r²SCAN+rVV10 relaxed the lowest few, with every atom free and steps from PET-MAD, and the other functionals' values are single points on the lowest that keeps the phase, or failing that the lowest. For the solution energy the undoped film takes up 1 cation of bixbyite Y2O3 and gives off 1 cation of hexagonal La2O3. By our own mark, a doped film keeps its phase if the bonds of the half of its cations that lie furthest from the dopants are, as vectors, within 0.16 Å of the undoped film's on average.", "known_errors": ["r²SCAN+rVV10's segregation energies, against 4 estimated from annealed surfaces (Y in ZrO2 and Al2O3, Ca in MgO and Mg in Al2O3): 143% off on average (our mark is 50%), and 3 are too large in size; 4 of 4 have the right sign. This missed our marks. Their trends across dopants, and the solution energies, are unchecked.", "The crystals' ionisation energies in HSE06, one-shot or self-consistent, against 9 from photoemission on oxides and GaN: 7% off on average (our mark is 10%), and 3 are too large in size; the changes between them are 71% off (mark 50%), and 24 of 27 go the right way. This missed our marks.", "A search with twice the effort, from another seed, found a lower form, by over 0.05 eV a cell, in 3 of 35 of the dopants' depths that keep their phase. The largest gain was 1.05 eV a cell, or 70% of their mean solution energy.", "In PBEsol, Quantum ESPRESSO's energies for each area differ from VASP's by 1.1% on average, in 82 of our bare films.", "On average over the 28 of our bare La2O3 films that had both, one-shot HSE06 differs from self-consistent HSE06 by 0.1% in the energy for each area, +0.13 eV (+2.4%) in the ionisation energy and +0.15 eV (+3.5%) in the gap.", "A dopant's own empty level may be further off. One-shot gaps are wider than self-consistent ones by 10% in TiO2, 32% in CeO2, and within 5% of them in our other compounds that had both.", "A doped film often has several nearly tied forms, and which is lowest can change the vacuum's step by 1 eV, or as much as its whole size."], "thickness_at_the_crystal's_density_nm": 1.82, "segregation_energy_eV_per_Y": {"about": "The film's energy with the dopants there, over that with them in its middle.", "in the top layer": {"r²SCAN+rVV10": 0.288, "r²SCAN": 0.286, "PBEsol": 0.291, "LDA": 0.312, "one-shot HSE06": 0.282, "methods_agree_on_the_sign": "yes"}, "in the second layer": {"r²SCAN+rVV10": -0.119, "r²SCAN": -0.111, "PBEsol": -0.162, "LDA": -0.216, "one-shot HSE06": -0.135, "methods_agree_on_the_sign": "yes"}}, "about_the_edges": "Against the vacuum beside each face. The film's own edges are its last filled and first empty levels, wherever in the film they lie.", "the_undoped_film's_own_edges_eV": {"r²SCAN+rVV10": {"top": {"ionisation_energy": 5.73, "electron_affinity": 1.34}, "bottom": {"ionisation_energy": 5.73, "electron_affinity": 1.34}, "gap": 4.39}, "one-shot HSE06": {"top": {"ionisation_energy": 6.44, "electron_affinity": 0.96}, "bottom": {"ionisation_energy": 6.44, "electron_affinity": 0.96}, "gap": 5.48}}, "about_the_sites": "Coordinations are Hoppe's effective ones, with their weighted bond lengths, and charges are Bader's.", "with_the_dopants": {"in the top layer": {"search": "PET-MAD relaxed 177 starts, of which 0 left the phase, and r²SCAN+rVV10 relaxed 2. Of PET-MAD's starts, 3 came from the forms that like dopants or hosts take. The others ended +0.00 eV from this one.", "r²SCAN+rVV10_change_in_the_bonds_far_from_them_A": 0.02, "that_change_in_each_layer_from_the_top_A": [0.19, 0.14, 0.05, 0.03, 0.02, 0.02], "solution_energy_eV_per_Y": {"r²SCAN+rVV10": 0.637, "r²SCAN": 0.665, "PBEsol": 0.654, "LDA": 0.676, "one-shot HSE06": 0.738, "methods_agree_on_the_sign": "yes"}, "change_from_the_undoped_film_in_the_top's_vacuum_over_the_bottom's_eV": {"r²SCAN+rVV10": -0.12, "r²SCAN": -0.12, "PBEsol": -0.12, "LDA": -0.12}, "the_film's_own_edges_eV": {"r²SCAN+rVV10": {"top": {"ionisation_energy": 5.58, "electron_affinity": 1.21}, "bottom": {"ionisation_energy": 5.7, "electron_affinity": 1.34}, "gap": 4.37}, "one-shot HSE06": {"top": {"ionisation_energy": 6.29, "electron_affinity": 1.04}, "bottom": {"ionisation_energy": 6.42, "electron_affinity": 1.16}, "gap": 5.25}}, "r²SCAN+rVV10_sites": [{"what": "Y", "depth_under_the_top_layer_A": 0.07, "coordination": 5.7, "bond_A": 2.373, "bader_charge_e": 2.21}]}, "in the second layer": {"search": "PET-MAD relaxed 225 starts, of which 0 left the phase, and r²SCAN+rVV10 relaxed 2. Of PET-MAD's starts, 3 came from the forms that like dopants or hosts take. The others ended +0.00 eV from this one.", "r²SCAN+rVV10_change_in_the_bonds_far_from_them_A": 0.01, "that_change_in_each_layer_from_the_top_A": [0.24, 0.2, 0.04, 0.02, 0.01, 0.01], "solution_energy_eV_per_Y": {"r²SCAN+rVV10": 0.23, "r²SCAN": 0.269, "PBEsol": 0.201, "LDA": 0.148, "one-shot HSE06": 0.321, "methods_agree_on_the_sign": "yes"}, "change_from_the_undoped_film_in_the_top's_vacuum_over_the_bottom's_eV": {"r²SCAN+rVV10": 0.02, "r²SCAN": 0.02, "PBEsol": 0.02, "LDA": 0.02}, "the_film's_own_edges_eV": {"r²SCAN+rVV10": {"top": {"ionisation_energy": 5.61, "electron_affinity": 1.36}, "bottom": {"ionisation_energy": 5.59, "electron_affinity": 1.34}, "gap": 4.24}, "one-shot HSE06": {"top": {"ionisation_energy": 6.33, "electron_affinity": 0.87}, "bottom": {"ionisation_energy": 6.31, "electron_affinity": 0.85}, "gap": 5.46}}, "r²SCAN+rVV10_sites": [{"what": "Y", "depth_under_the_top_layer_A": 2.95, "coordination": 6.7, "bond_A": 2.361, "bader_charge_e": 2.21}]}, "in the middle": {"search": "PET-MAD relaxed 176 starts, of which 0 left the phase, and r²SCAN+rVV10 relaxed 1. Of PET-MAD's starts, 2 came from the forms that like dopants or hosts take.", "r²SCAN+rVV10_change_in_the_bonds_far_from_them_A": 0.03, "that_change_in_each_layer_from_the_top_A": [0.02, 0.02, 0.11, 0.09, 0.04, 0.04], "solution_energy_eV_per_Y": {"r²SCAN+rVV10": 0.349, "r²SCAN": 0.38, "PBEsol": 0.363, "LDA": 0.365, "one-shot HSE06": 0.455, "methods_agree_on_the_sign": "yes"}, "change_from_the_undoped_film_in_the_top's_vacuum_over_the_bottom's_eV": {"r²SCAN+rVV10": -0.12, "r²SCAN": -0.12, "PBEsol": -0.12, "LDA": -0.12}, "the_film's_own_edges_eV": {"r²SCAN+rVV10": {"top": {"ionisation_energy": 5.61, "electron_affinity": 1.3}, "bottom": {"ionisation_energy": 5.74, "electron_affinity": 1.42}, "gap": 4.31}, "one-shot HSE06": {"top": {"ionisation_energy": 6.33, "electron_affinity": 0.93}, "bottom": {"ionisation_energy": 6.45, "electron_affinity": 1.05}, "gap": 5.4}}, "r²SCAN+rVV10_sites": [{"what": "Y", "depth_under_the_top_layer_A": 5.97, "coordination": 5.8, "bond_A": 2.342, "bader_charge_e": 2.2}]}}, "r²SCAN+rVV10_structure_with_the_dopants_in_the_second_layer": {"cell_A": [[7.855, 0.0, 0.0], [3.927, 6.803, 0.0], [0.0, 0.0, 30.5]], "fractional_positions": {"O": "0.8336 0.3333 0.7711; 0.3296 0.3412 0.7559; 0.8415 0.8293 0.7559; 0.3295 0.8293 0.7558; 0.9772 0.4769 0.6940; 0.5464 0.4770 0.6940; 0.9767 0.0464 0.6940; 0.5002 0.0000 0.6880; 0.1668 0.6666 0.6336; 0.1579 0.1709 0.6241; 0.6714 0.6577 0.6241; 0.6711 0.1713 0.6241; 0.3326 0.8320 0.5680; 0.3324 0.3354 0.5680; 0.8358 0.8322 0.5680; 0.8336 0.3333 0.5665; 0.4957 0.5020 0.4972; 0.5002 0.9999 0.4972; 0.0025 0.5022 0.4972; 0.0026 0.9954 0.4972; 0.6673 0.6657 0.4270; 0.6673 0.1668 0.4270; 0.1661 0.1669 0.4270; 0.1669 0.6665 0.4262; 0.8336 0.3331 0.3686; 0.8333 0.8332 0.3683; 0.3338 0.8333 0.3683; 0.3339 0.3327 0.3683; 0.9998 0.0008 0.2983; 0.5015 0.4992 0.2983; 0.9998 0.4991 0.2983; 0.5004 0.9996 0.2981; 0.1669 0.6665 0.2293; 0.1670 0.1664 0.2290; 0.6668 0.1664 0.2290; 0.6668 0.6667 0.2289", "La": "0.6748 0.6507 0.7422; 0.6748 0.1746 0.7422; 0.1508 0.1746 0.7422; 0.1668 0.6664 0.7370; 0.3389 0.8383 0.6469; 0.8230 0.8387 0.6469; 0.3387 0.3227 0.6469; 0.1668 0.6665 0.5470; 0.6677 0.6650 0.5458; 0.1653 0.1672 0.5458; 0.6675 0.1675 0.5458; 0.8344 0.8327 0.4484; 0.3333 0.8328 0.4484; 0.3333 0.3338 0.4484; 0.8336 0.3331 0.4482; 0.6670 0.1665 0.3468; 0.6669 0.6663 0.3468; 0.1667 0.1666 0.3468; 0.1669 0.6665 0.3467; 0.3337 0.3328 0.2489; 0.3338 0.8334 0.2489; 0.8332 0.8334 0.2489; 0.8335 0.3332 0.2488", "Y": "0.8335 0.3333 0.6442"}}, "run_times": ["a crystal's r²SCAN+rVV10 relaxation in VASP, with steps from PET-MAD (5 atoms): 461 s on 8 vCPUs (AMD EPYC).", "a search of the faces with the learned potential PET-MAD, 4 runs (15 to 60 atoms): 76 to 235 s each on 16 vCPUs (AMD EPYC, Intel Xeon).", "a film's r²SCAN+rVV10 relaxation in VASP, with steps from PET-MAD (15 atoms): 491 s on 8 vCPUs (Intel Xeon).", "a film's r²SCAN+rVV10 relaxation in VASP, with steps from PET-MAD, 7 runs (60 atoms): 1,930 to 3,306 s each on 16 vCPUs (AMD EPYC, Intel Xeon).", "a search of the dopants' sites with the learned potential PET-MAD, 6 runs (60 atoms): 131 to 194 s each on 32 vCPUs (AMD EPYC, Intel Xeon).", "a search of the dopants' sites with the learned potential PET-MAD, 3 runs (60 atoms): 104 to 169 s each on 8 vCPUs (AMD EPYC).", "a film's single points in VASP, in r²SCAN+rVV10, r²SCAN, PBEsol and the LDA, with Bader's charges by critic2, 4 runs (60 atoms): 2,138 to 2,722 s each on 16 vCPUs (AMD EPYC, Intel Xeon).", "a film's one-shot HSE06 single point in VASP, after one in r²SCAN+rVV10, 4 runs (60 atoms): 1,643 to 2,405 s each on 32 vCPUs (AMD EPYC, Intel Xeon).", "a crystal's single points in VASP, in r²SCAN+rVV10, r²SCAN, PBEsol and the LDA, with Bader's charges by critic2, 2 runs (5 to 20 atoms): 186 to 705 s each on 8 vCPUs (AMD EPYC).", "a crystal's one-shot HSE06 single point in VASP, after one in r²SCAN+rVV10, 2 runs (20 to 40 atoms): 252 to 751 s each on 16 vCPUs (AMD EPYC).", "a crystal's r²SCAN+rVV10 relaxation in VASP, with steps from PET-MAD (40 atoms): 1,171 s on 32 vCPUs (AMD EPYC).", "a crystal's single points in VASP, in r²SCAN+rVV10, r²SCAN, PBEsol and the LDA, with Bader's charges by critic2 (40 atoms): 1,337 s on 32 vCPUs (AMD EPYC).", "a crystal's one-shot HSE06 single point in VASP, after one in r²SCAN+rVV10 (5 atoms): 155 s on 8 vCPUs (AMD EPYC)."]}